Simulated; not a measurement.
{"formula": "CdGeTeO6", "space_group": "P-31c", "property": "spin–orbit splittings at the band edges", "method": {"name": "r²SCAN with spin–orbit coupling", "program": "dft", "known_error": "In our tests on 11 semiconductors with no atom heavier than tellurium, r²SCAN's split-off energies were typically 5% under the measured ones (in Carrier and Wei, arXiv:cond-mat/0403409), while its gaps are usually too narrow, and its spin splittings have had only one test against measurement (Sakano et al., arXiv:1205.3005)."}, "notes": ["The bands, and so the gap, were made self-consistent with spin–orbit coupling, with no atom moved.", "The crystal has an inversion, which with time reversal keeps every level twofold, so no band's spins are split.", "Coordinates of k are in the reciprocal axes of the conventional cell.", "The remaining notes are on the crystal's structure and ground state.", "The gap in r²SCAN is typically 20 to 30% too narrow, by our tests."], "values": {"r²SCAN_gap_without_the_coupling_eV": 2.78, "r²SCAN_gap_with_the_coupling_eV": 2.78, "valence_top_at": "near k = (0.33, 0.33, 0.27)", "conduction_bottom_at": "Γ", "valence_spin_splitting_meV": 0, "valence_spin_splitting_coefficient_α_eV_Å": 0, "conduction_spin_splitting_meV": 0, "conduction_spin_splitting_coefficient_α_eV_Å": 0}, "structure": {"cell": {"a": 5.05, "c": 9.75}, "sites": [["Cd", "2b", 0, 0, 0], ["Ge", "2c", "1/3", "2/3", 0.25], ["Te", "2d", "2/3", "1/3", 0.25], ["O", "12i", 0.0046, 0.3731, 0.1418]], "relaxed_in": "r²SCAN", "starting_structure": "a calculated one from the Alexandria database"}, "ground_state": {"method": "r²SCAN", "program": "dft", "energy_above_hull_meV_per_atom": 0, "magnetic_order": "none"}, "notes_on_the_results": {"notes": ["Without the coupling, neither edge is a threefold level that lies clear of the other bands, so no split-off energy is given."]}, "run_times": {"this_property": ["r²SCAN+SOC single point with band energies (18 atoms, 48 k-points, with a search for the band edges over many further k-points): 19 s on 16 vCPUs (Intel Xeon)."]}}